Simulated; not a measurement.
{"formula": "MnAu2Zn2", "space_group": "C2/m", "property": "altermagnetism and spin splitting", "method": {"name": "r²SCAN", "program": "dft", "known_error": "Its classing of a given order agreed with a second analysis for all 137 antiferromagnets in our tests, so it is as sure as the calculated order and structure."}, "notes": ["The values leave out spin–orbit coupling.", "The remaining notes are on the crystal's structure and ground state.", "r²SCAN can give a metal moments that are too large, or that the real one lacks, and can choose the wrong order."], "values": {"is_altermagnet": false, "largest_spin_moment_within_a_sphere_μB": 4.12}, "structure": {"cell": {"a": 9.061, "b": 3.875, "c": 6.163, "beta": 133.81}, "sites": [["Mn", "2a", 0, 0, 0], ["Au", "4i", 0.2124, 0, 0.6336], ["Zn", "4i", 0.4132, 0, 0.2169]], "relaxed_in": "r²SCAN", "starting_structure": "a calculated one from the Alexandria database"}, "ground_state": {"method": "r²SCAN", "program": "dft", "energy_above_hull_meV_per_atom": 22, "magnetic_order": "antiferromagnetic"}, "notes_on_the_results": {"notes": ["In the calculated order, spins are parallel out to 4.86 Å, and opposed in all of the Mn–Mn pairs at 4.93 Å and in all at 6.16 Å. The real crystal's pattern can be another.", "It isn't an altermagnet, since a translation takes one spin's atoms to the other's, which makes the two spins' bands the same at every k-point. None of the orders that were searched is one."]}}